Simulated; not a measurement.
{"formula": "LuPO4", "space_group": "I4_1/a", "property": "effective masses", "method": {"name": "r²SCAN without spin–orbit coupling or phonons, as the bare bands' conductivity masses, averaged over each edge's carriers at 300 K", "program": "The DFT code and BoltzTraP2 26.3.1", "known_error": "We have no test on bands as narrow as its holes', whose masses depend strongly on the functional, and whose real carriers often hop as small polarons, while in our tests the electrons' masses of 12 semiconductors were 8% off HSE06's."}, "notes": ["A carrier's mass is the harmonic mean over directions.", "The distance to the next band is the least at one k-point, among the states within 0.1 eV of the edge.", "r²SCAN puts lutetium's filled 4f level too high, so it may form the valence top here or mix into it, where a real crystal's doesn't.", "Coordinates of k are in the reciprocal axes of the conventional cell.", "The remaining notes are on the crystal's structure and ground state.", "A real form can lie above another if it is made at high pressure or temperature. DFT can also misrank two forms, as r²SCAN puts rutile above anatase, and hcp Co above bcc.", "The gap in r²SCAN is typically 20 to 30% too narrow, by our tests."], "values": {"electron_mass_mₑ": 1.8, "electron_masses_by_direction_mₑ": {"in the ab plane": 1.4, "along c": 4.3}, "electron_density_of_states_mass_mₑ": 5.1, "effective_density_of_conduction_states_at_300_K_per_cm3": 2.9e+20, "conduction_bottom_at": "near k = (0.21, 0.47, 0)", "distance_to_the_next_conduction_band_eV": 0.21, "hole_mass_mₑ": 6.4, "hole_masses_by_direction_mₑ": {"in the ab plane": 6.0, "along c": 7.3}, "hole_density_of_states_mass_mₑ": 17, "effective_density_of_valence_states_at_300_K_per_cm3": 1.7e+21, "valence_top_at": "near k = (0.05, 0.24, 0.02)", "distance_to_the_next_valence_band_eV": 0.0}, "structure": {"origin_choice": 2, "cell": {"a": 4.763, "c": 11.003}, "sites": [["Lu", "4a", 0, 0.25, 0.125], ["P", "4b", 0, 0.25, 0.625], ["O", "16f", 0.1295, 0.0065, 0.6994]], "relaxed_in": "r²SCAN", "starting_structure": "a calculated one from the Materials Project"}, "ground_state": {"method": "r²SCAN", "program": "dft", "energy_above_hull_meV_per_atom": 78, "magnetic_order": "none"}, "notes_on_the_results": {"notes": ["The remaining notes are on the crystal's structure and ground state.", "The crystal lies 78 meV per atom above another structure of this formula, a measured one (COD 9013507) in space group I4_1/amd."]}, "run_times": {"this_property": ["r²SCAN single point with band energies, 3 runs (12 atoms, 75 k-points): from 5 s (bands at 1 k-point) to 10 s (bands at 67 k-points) on 4 vCPUs (AMD EPYC), summing to 22 s.", "r²SCAN single point with band energies, 4 runs (12 atoms, 75 k-points): from 8 s (bands at 263 k-points) to 14 s (bands at 320 k-points) on 16 vCPUs (AMD EPYC), summing to 45 s.", "BoltzTraP2, band interpolation and Boltzmann transport (12 atoms, 6 bands, 593 irreducible k-points): 50 s on 4 vCPUs (AMD EPYC).", "Together these used 17 vCPU-minutes."]}}